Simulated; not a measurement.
{"reaction": "[Cu(HO₂)₂(H₂O)₃] + HO₂⁻ ⇌ [Cu(HO₂)₃(H₂O)₂]⁻ + H₂O", "what": "Binding of HO₂⁻, to give Cu(II) with 3 × peroxide, at a net charge of −1", "ligand": {"name": "peroxide", "as_a_neutral_molecule": "H₂O₂", "SMILES_without_its_movable_protons,_and_with_its_donors_numbered": "[O-:1][O-:2]"}, "about": "An equilibrium in water at 25 °C and infinite dilution, of the sort that decides what wet etches, cleans and polishes dissolve and keep in solution. A complex here has one central atom, and is given in its lowest form found, with whatever number of bound waters that has. Ions and ligands are crossed to fill series, so many of these species would really precipitate, polymerise or react further, or form too slowly to be seen, and none of that is considered.", "series": ["Binding of HO₂⁻, to give M(II) with 3 × peroxide, at a net charge of −1", "Binding of L, with a charge of −1, to give Cu(II) with 3 × L, at a net charge of −1", "Binding of HO₂⁻, to give Cu(II) with n × peroxide, at a net charge of +2 − n"], "method": {"solvent": "There are two models of the water, both inside a continuum. The fuller one gives each solute 12 explicit outer waters, beyond any that are bound to its centre. The other has no outer waters. The continuum has no hydrogen bonds, and hydrates small or highly charged ions too weakly, so without outer waters a reaction that neutralises charge is often too favourable by many powers of ten.", "structures": "The learned potential OrbMol-v2, with a cheap continuum and corrections from DFT, searched the number of bound waters, the donors, the protons' places, the shape and the conformation. The lowest forms were then relaxed in B3LYP-D4 by PySCF, in C-PCM water with SMD's radii, with def2-SVP on H to F, def2-TZVP on heavier atoms (less the main groups' f functions), and diffuse functions on N, chalcogens and halogens. They were ranked by their free energy in ωB97M-V, the main method, less 8 kJ/mol for each bound water, which is our estimate of its gain from outer waters. The lowest was given outer waters, as were any close second and any likely form with one or two more bound waters, which may last only among outer ones. The lowest of those was then taken, by that method and the potential's vibrations, or by DFT's own where those were in doubt. It's used in every method. The model with no outer waters uses the form from which that cluster was begun, which needn't be its own lowest. Except under its clusters, a species is described below as it is with no outer waters.", "outer_waters": "The learned potential searched about 250 arrangements of the outer waters on that form, and B3LYP-D4 relaxed the whole of the likeliest cluster in which the solute keeps its protons and ligands. Its vibrations are from one-sided differences of DFT's forces, less the potential's estimate of their anharmonic error. A solute X has the chemical potential of X(H₂O)₁₂, less that of (H₂O)₁₂ at a twelfth of the liquid's concentration. One minimum so stands for the liquid's many arrangements. Bound waters may come off as it relaxes, which leaves more than 12 outer ones, and those further ones are subtracted at water's own chemical potential. The solute's conformation isn't searched again among the waters, so it may keep an inner hydrogen bond that they would really open. A free ligand, or an ion with only water's ligands, usually has the mean of two or three independent searches. Any CCSD(T) value with outer waters is ωB97M-V's, plus what CCSD(T) changes in the reaction without them, in which each proton is for this counted as H₃O⁺ less H₂O. There is none if a species has another form among the waters.", "free_energies": "All methods share the terms for nuclear motion: a rigid rotor with B3LYP-D4's unscaled harmonic vibrations, from differences of its forces, with Grimme's free-rotor entropy for modes under about 100 cm⁻¹. Small imaginary wavenumbers, which waters' nearly free turns often give, count as real. The terms include the spin's multiplicity and the symmetry number, which for a complex and its clusters is that of its donors on the nearest ideal polyhedron, halved if it's chiral and its ligand isn't. A linear complex has the whole molecule's, if that is larger. Other forms, conformers and orbital degeneracy aren't counted. Solutes are at 1 mol/L, and water is the pure liquid.", "stand_ins": "So it searched again, with a closed-shell element standing in for the centre, for the forms and outer waters of [Cu(HO₂)₃(H₂O)]⁻. DFT relaxed both results with the real element, and the second was taken if it was clearly lower or a new form.", "energies": "Final energies are single points by PySCF, in the def2-TZVPD basis with density fitting, in SMD's continuum of water at 25 °C, with SMD18's radii for Br and I and at least 2 Å for each metal. Elements past Kr have def2's scalar-relativistic core potentials, and there is no other relativity, no spin–orbit coupling and no counterpoise correction. The second continuum is C-PCM, with 1.2 times the van der Waals radii (1.32 Å for H, and at least 2.4 Å for metals) and no surface tensions. The values in a vacuum are on the same structures. There most ions with two or more negative charges don't bind their last electrons, which only the basis holds in. Open shells are unrestricted. Several fillings of the centre's open shell were tried where its levels lie close.", "water": "With outer waters, a water molecule's chemical potential is the step from (H₂O)₁₂ to (H₂O)₁₃, by the means of about 16 searches of each. Without them, it's that of one molecule in the continuum, at 55.34 mol/L.", "properties": "Charges, spins and Wiberg's bond orders are of ωB97M-V's orbitals in SMD, in intrinsic atomic orbitals that are built on the free atoms' Hartree–Fock orbitals. The frontier levels are that calculation's too, where the lowest empty one is often a diffuse state, and the dipole is about the centre of mass.", "tests": "Of 464 species that were searched again with twice the starts, 13 came out over 14 kJ/mol lower with outer waters, which is 2.5 powers of ten in a constant, and 13 as much higher. The largest fall was 25 kJ/mol. Of 925 searches of outer waters on ions that had several, 1 ended over 25 kJ/mol above their middle one, or the lower of two. Such a stray is left out, but wouldn't be noticed in a complex with a ligand, which nearly always has only one. In 189 reactions with no outer waters, ωB97M-V/def2-QZVPPD was 2.9 kJ/mol from the main method on average (4.2% of their free energies' mean size). In 189 reactions with no outer waters, ωB97M-V by Psi4 was 0.9 kJ/mol from the main method on average (1.3% of their free energies' mean size).", "runs": "The runs below include those on rival forms, whose warnings needn't apply to the forms that are used."}, "results": [{"model": "with 12 outer waters", "equation": "[Cu(HO₂)₂(H₂O)₃] + HO₂⁻ ⇌ [Cu(HO₂)₃(H₂O)₂]⁻ + H₂O", "known_error": "Against 553 binding constants that were measured, or follow from measured constants, ωB97M-V's values with 12 outer waters were 2.5 powers of ten off on average (50% of their mean size), with a mean error of +1.8. The other methods' average misses were: PBE0-D3(BJ) 3.3, r²SCAN-D4 2.9, CCSD(T) 2.5 (on 131). Between like-charged cases that differ only in the ion or the ligand, the 2741 changes were off by 67% of their measured mean size, and 92% of the 1754 of a power of ten or more had the right sign. Within one oxidation state, the 2708 changes were off by 67% of their measured mean size, and 92% of the 1736 of a power of ten or more had the right sign. The check of ωB97M-V, whose marks were 2 powers of ten, 50% and 85%, was missed. For the 172 with a ligand that we class, like this one, as binding by two donors, the mean error was +2.3, with a standard deviation of 1.8. For the 16 with this case's charges, the mean error was −0.1, with a standard deviation of 2.0. For the 59 with this ion, the mean error was +2.8, with a standard deviation of 2.0. Too few have this ligand to give an error for those.", "scatter": "Independent searches of one solute's outer waters scatter by about 6 kJ/mol, which here is a standard deviation of about 1.5 in the value.", "log₁₀ K of binding": {"ωB97M-V": 1.1, "PBE0-D3(BJ)": 1.2, "r²SCAN-D4": 0.5}, "agreement": "The 3 methods agree in sign, and span 0.7, or 64% of ωB97M-V's value. They share the structures and the model of the water, whose errors aren't in that spread."}, {"model": "with no outer waters", "equation": "[Cu(HO₂)₂(H₂O)₃] + HO₂⁻ ⇌ [Cu(HO₂)₃(H₂O)]⁻ + 2 H₂O", "known_error": "Against 553 binding constants that were measured, or follow from measured constants, ωB97M-V's values with no outer waters were 9.3 powers of ten off on average (185% of their mean size), with a mean error of +9.3. The other methods' average misses were: PBE0-D3(BJ) 10.0, r²SCAN-D4 10.1, LC-ωPBE-D3(BJ) 10.4, CCSD(T) 9.1 (on 188). Between like-charged cases that differ only in the ion or the ligand, the 2741 changes were off by 121% of their measured mean size, and 93% of the 1754 of a power of ten or more had the right sign. Within one oxidation state, the 2708 changes were off by 120% of their measured mean size, and 93% of the 1736 of a power of ten or more had the right sign. The check of ωB97M-V, whose marks were 2 powers of ten, 50% and 85%, was missed. For the 172 with a ligand that we class, like this one, as binding by two donors, the mean error was +9.8, with a standard deviation of 4.6. For the 16 with this case's charges, the mean error was +8.7, with a standard deviation of 4.2. For the 59 with this ion, the mean error was +9.6, with a standard deviation of 5.4. Too few have this ligand to give an error for those.", "log₁₀ K of binding": {"ωB97M-V": 9.7, "PBE0-D3(BJ)": 10.5, "r²SCAN-D4": 11.2, "LC-ωPBE-D3(BJ)": 10.7}, "agreement": "The 4 methods agree in sign, and span 1.5, or 15% of ωB97M-V's value. They share the structures and the model of the water, whose errors aren't in that spread.", "in_another_continuum": {"ωB97M-V in C-PCM": 12.9}}], "free_energy's_parts_kJ_per_mol": {"ωB97M-V energy in a vacuum": -199.2, "ωB97M-V SMD solvation": 153.8, "B3LYP-D4 nuclear motion, with spin and symmetry": -9.9, "total with no outer waters": -55.2, "ωB97M-V change to the model with outer waters": 49.2, "total with 12 outer waters": -6.0}, "species": [{"species": "[Cu(HO₂)₂(H₂O)₃]", "spin": "doublet", "spins_tried": ["doublet"], "ωB97M-V_⟨S²⟩": 0.753, "coordination_number": 5, "shape": "square pyramidal", "opposite_each_other": ["H₂O and O of HO₂", "H₂O and O of HO₂"], "bonds_to_the_centre": [{"donor": "O of HO₂", "B3LYP-D4_lengths_Å": [1.948, 1.949], "ωB97M-V_bond_orders": [0.3, 0.3]}, {"donor": "H₂O", "B3LYP-D4_lengths_Å": [2.06, 2.063, 2.385], "ωB97M-V_bond_orders": [0.15, 0.14, 0.06]}], "ωB97M-V_charges_e": {"Cu": 1.35, "HO₂, on average": -0.72, "H₂O, on average": 0.03}, "ωB97M-V_spin_on_the_centre": 0.68, "the_ligands'_movable_protons_are_on": {"O": 2}, "most_positive_proton": {"on": "O", "ωB97M-V_charge_e": 0.431, "B3LYP-D4_bond_length_Å": 0.971}, "ωB97M-V_levels_eV": {"highest filled": -8.965, "lowest empty": -0.037}, "ωB97M-V_dipole_D": 14.61, "ωB97M-V_SMD_solvation_energy_kJ_per_mol": -187.6, "B3LYP-D4_zero_point_energy_kJ_per_mol": 280.5, "symmetry_number": 1, "searched": {"relaxations by the learned potential": 528, "constitutions ranked by DFT": 86, "forms that DFT began to relax": 13}, "other_forms": [{"form": "[Cu(HO₂)₂(H₂O)₄]", "spin": "doublet", "shape": "octahedral", "donors": {"O of HO₂": 2, "H₂O": 4}, "the_ligands'_movable_protons_are_on": {"O": 2}, "free_energy_above_it_with_no_outer_waters_kJ_per_mol": {"ωB97M-V": 9.2, "PBE0-D3(BJ)": 14.0, "r²SCAN-D4": 13.1, "LC-ωPBE-D3(BJ)": 16.6}}, {"form": "[Cu(HO₂)₂(H₂O)₂]", "spin": "doublet", "shape": "square planar", "donors": {"O of HO₂": 2, "H₂O": 2}, "the_ligands'_movable_protons_are_on": {"O": 2}, "free_energy_above_it_with_no_outer_waters_kJ_per_mol": {"ωB97M-V": 0.7, "PBE0-D3(BJ)": -2.6, "r²SCAN-D4": -0.4, "LC-ωPBE-D3(BJ)": -4.0}}], "its_clusters_with_outer_waters": [{"hydrogen_bonds_given_to_the_outer_waters": 6, "hydrogen_bonds_taken_from_them": 6, "ωB97M-V_charge_on_them_e": 0.02, "B3LYP-D4_bonds_to_the_centre_Å": {"O of HO₂": [1.954, 1.974], "H₂O": [2.024, 2.048, 2.38]}, "ωB97M-V_chemical_potential_less_that_with_no_outer_waters_kJ_per_mol": -32.1}]}, {"species": "HO₂⁻", "spin": "singlet", "the_ligands'_movable_protons_are_on": {"O": 1}, "most_positive_proton": {"on": "O", "ωB97M-V_charge_e": 0.394, "B3LYP-D4_bond_length_Å": 0.971}, "ωB97M-V_most_negative_donor's_charge_e": -0.85, "ωB97M-V_levels_eV": {"highest filled": -8.121, "lowest empty": 1.699}, "ωB97M-V_dipole_D": 3.72, "ωB97M-V_SMD_solvation_energy_kJ_per_mol": -365.7, "B3LYP-D4_zero_point_energy_kJ_per_mol": 34.9, "symmetry_number": 1, "searched": {"relaxations by the learned potential": 88, "constitutions ranked by DFT": 1, "forms that DFT began to relax": 3}, "its_clusters_with_outer_waters": [{"hydrogen_bonds_given_to_the_outer_waters": 1, "hydrogen_bonds_taken_from_them": 5, "ωB97M-V_charge_on_them_e": -0.4, "ωB97M-V_chemical_potential_less_that_with_no_outer_waters_kJ_per_mol": -34.4}, {"hydrogen_bonds_given_to_the_outer_waters": 1, "hydrogen_bonds_taken_from_them": 5, "ωB97M-V_charge_on_them_e": -0.4, "ωB97M-V_chemical_potential_less_that_with_no_outer_waters_kJ_per_mol": -32.3}, {"hydrogen_bonds_given_to_the_outer_waters": 1, "hydrogen_bonds_taken_from_them": 4, "ωB97M-V_charge_on_them_e": -0.36, "ωB97M-V_chemical_potential_less_that_with_no_outer_waters_kJ_per_mol": -36.6}]}, {"species": "[Cu(HO₂)₃(H₂O)]⁻", "spin": "doublet", "spins_tried": ["doublet"], "ωB97M-V_⟨S²⟩": 0.754, "coordination_number": 4, "shape": "square planar", "opposite_each_other": ["H₂O and O of HO₂", "O of HO₂ and O of HO₂"], "bonds_to_the_centre": [{"donor": "O of HO₂", "B3LYP-D4_lengths_Å": [1.945, 1.95, 1.952], "ωB97M-V_bond_orders": [0.3, 0.27, 0.26]}, {"donor": "H₂O", "B3LYP-D4_lengths_Å": [2.055], "ωB97M-V_bond_orders": [0.15]}], "ωB97M-V_charges_e": {"Cu": 1.33, "HO₂, on average": -0.78, "H₂O": 0.03}, "ωB97M-V_spin_on_the_centre": 0.65, "the_ligands'_movable_protons_are_on": {"O": 3}, "most_positive_proton": {"on": "O", "ωB97M-V_charge_e": 0.429, "B3LYP-D4_bond_length_Å": 0.971}, "ωB97M-V_levels_eV": {"highest filled": -8.631, "lowest empty": 0.26}, "ωB97M-V_dipole_D": 11.19, "ωB97M-V_SMD_solvation_energy_kJ_per_mol": -337.9, "B3LYP-D4_zero_point_energy_kJ_per_mol": 195.4, "symmetry_number": 2, "searched": {"relaxations by the learned potential": 1320, "constitutions ranked by DFT": 135, "forms that DFT began to relax": 34}, "other_forms": [{"form": "[Cu(HO₂)₂(H₂O₂)(OH)(H₂O)]⁻", "spin": "doublet", "shape": "square pyramidal", "donors": {"OH of H₂O₂": 1, "O of HO₂": 2, "H₂O": 1, "OH": 1}, "the_ligands'_movable_protons_are_on": {"O, bound to the centre": 1, "O": 3}, "free_energy_above_it_with_no_outer_waters_kJ_per_mol": {"ωB97M-V": 23.4, "PBE0-D3(BJ)": 24.8, "r²SCAN-D4": 22.4, "LC-ωPBE-D3(BJ)": 29.2}}, {"form": "[Cu(HO₂)₃]⁻", "spin": "doublet", "shape": "T-shaped", "donors": {"O of HO₂": 3}, "the_ligands'_movable_protons_are_on": {"O": 3}, "free_energy_above_it_with_no_outer_waters_kJ_per_mol": {"ωB97M-V": 15.8, "PBE0-D3(BJ)": 11.9, "r²SCAN-D4": 11.6, "LC-ωPBE-D3(BJ)": 11.7}}], "B3LYP-D4_harmonic_wavenumbers_cm⁻¹": "35 56 65 76 116 143 183 214 224 247 272 301 311 342 404 432 454 479 570 682 825 895 906 916 1289 1318 1442 1555 3249 3417 3723 3729 3792", "B3LYP-D4_atoms_Å": "Cu 0.000 0.000 0.000; O -0.499 -1.318 -1.351; O -0.630 -2.615 -0.711; O 0.472 1.382 1.291; O 1.636 1.038 2.100; O -1.620 1.022 -0.337; O -2.462 0.394 -1.359; O 1.760 -0.972 0.425; H 2.031 -0.455 1.223; H -1.556 -2.621 -0.409; H 1.243 0.790 2.955; H -1.936 -0.430 -1.544; H 1.635 -1.892 0.708", "its_clusters_with_outer_waters": [{"its_form_in_this_cluster": {"form": "[Cu(HO₂)₃(H₂O)₂]⁻", "spin": "doublet", "shape": "square pyramidal", "donors": {"O of HO₂": 3, "H₂O": 2}, "the_ligands'_movable_protons_are_on": {"O": 3}}, "hydrogen_bonds_given_to_the_outer_waters": 3, "hydrogen_bonds_taken_from_them": 9, "ωB97M-V_charge_on_them_e": -0.39, "B3LYP-D4_bonds_to_the_centre_Å": {"O of HO₂": [1.963, 1.973, 1.982], "H₂O": [2.022, 2.515]}, "ωB97M-V_chemical_potential_less_that_with_no_outer_waters_kJ_per_mol": -35.4}], "the_first_cluster's_B3LYP-D4_atoms_Å": "Cu 0.000 0.000 0.000; O -1.021 -1.609 -0.546; O -0.569 -2.872 0.009; O 1.110 1.596 -0.272; O 2.115 1.727 0.763; O -1.612 1.008 -0.525; O -2.785 0.298 -0.031; O 1.606 -0.944 0.786; H 2.258 -0.221 0.873; H -1.247 -3.495 -0.308; H 1.574 2.124 1.503; H -2.511 -0.640 -0.177; H 1.967 -1.630 0.157; O -0.992 0.137 2.307; H -0.928 -0.814 2.568; H -1.871 0.238 1.901; O 0.281 2.590 2.534; H -0.108 1.693 2.635; H -0.370 3.028 1.938; O 4.345 2.268 -0.898; H 3.872 1.879 -1.661; H 3.677 2.199 -0.186; O -0.760 -1.470 -3.224; H -0.858 -1.611 -2.244; H -1.083 -0.543 -3.347; O -1.702 1.132 -3.216; H -0.979 1.763 -3.435; H -1.712 1.111 -2.221; O 0.433 2.902 -3.648; H 1.158 2.267 -3.426; H 0.334 3.424 -2.814; O 1.906 -1.471 -3.282; H 2.243 -1.830 -4.116; H 0.907 -1.476 -3.361; O -0.785 -2.555 2.748; H 0.065 -2.791 3.149; H -0.676 -2.751 1.788; O -1.668 3.387 0.676; H -1.706 2.487 0.239; H -2.573 3.587 0.956; O 2.348 1.197 -2.639; H 2.253 0.252 -2.898; H 1.905 1.270 -1.752; O 2.088 -2.912 -0.935; H 2.079 -2.463 -1.815; H 1.148 -3.122 -0.754; O 0.404 4.031 -1.126; H -0.439 4.137 -0.644; H 0.719 3.148 -0.787; O 1.019 4.455 -5.836; H 0.235 4.399 -6.402; H 0.799 3.897 -5.049"}], "run_times": ["a search by a learned potential (OrbMol-v2, with a cheap continuum), with single points by B3LYP-D4 in C-PCM water in PySCF, 3 runs (3 to 19 atoms): 18 to 367 s each on 8 vCPUs (AMD EPYC).", "relaxation of the likeliest forms by B3LYP-D4 in C-PCM water, in PySCF, 8 runs (16 to 19 atoms): 149 to 1,180 s each on 8 vCPUs (AMD EPYC, Intel Xeon).", "a search by a learned potential (OrbMol-v2, with a cheap continuum), with single points and forces by B3LYP-D4 in C-PCM water in PySCF, 2 runs (19 atoms): 475 to 1,107 s each on 8 vCPUs (AMD EPYC).", "relaxation of the likeliest forms by B3LYP-D4 in C-PCM water, in PySCF, 2 runs (3 atoms): 17 to 31 s each on 4 vCPUs (AMD EPYC).", "vibrations by B3LYP-D4 in C-PCM water, in PySCF, 2 runs (3 atoms): 5 to 7 s each on 4 vCPUs (AMD EPYC).", "def2-TZVPD single points in PySCF, in four functionals in SMD water, and in ωB97M-V also in C-PCM and a vacuum, 13 runs (3 to 19 atoms): 11 to 657 s each on 4 vCPUs (AMD EPYC, Intel Xeon).", "vibrations by B3LYP-D4 in C-PCM water, in PySCF, 6 runs (10 to 19 atoms): 89 to 403 s each on 16 vCPUs (AMD EPYC, Intel Xeon).", "a search of outer waters by a learned potential (OrbMol-v2, with a cheap continuum), 7 runs (39 to 55 atoms): 526 to 1,658 s each on 32 vCPUs (AMD EPYC).", "relaxation with outer waters by B3LYP-D4 in C-PCM water, in PySCF, 9 runs (39 to 55 atoms): 289 to 1,841 s each on 16 vCPUs (AMD EPYC, Intel Xeon).", "def2-TZVPD single points in PySCF, in three functionals in SMD water, 3 runs (49 to 52 atoms): 1,249 to 2,333 s each on 16 vCPUs (Intel Xeon).", "def2-TZVPD single points in PySCF, in three functionals in SMD water (55 atoms): 1,115 s on 32 vCPUs (AMD EPYC).", "vibrations with outer waters by B3LYP-D4 in C-PCM water, in PySCF, 9 runs (39 to 52 atoms): 663 to 2,909 s each on 32 vCPUs (AMD EPYC, Intel Xeon).", "def2-TZVPD single points in PySCF, in three functionals in SMD water, 3 runs (39 atoms): 1,070 to 1,214 s each on 8 vCPUs (AMD EPYC).", "a search by a learned potential (OrbMol-v2, with a cheap continuum), with single points by B3LYP-D4 in C-PCM water in PySCF (16 atoms): 240 s on 16 vCPUs (Intel Xeon).", "a search by a learned potential (OrbMol-v2, with a cheap continuum), with single points and forces by B3LYP-D4 in C-PCM water in PySCF, 2 runs (19 atoms): 301 to 379 s each on 16 vCPUs (AMD EPYC).", "a search by a learned potential (OrbMol-v2, with a cheap continuum and a closed-shell stand-in for the centre), with single points by B3LYP-D4 in C-PCM water in PySCF (19 atoms): 338 s on 16 vCPUs (AMD EPYC).", "a search by a learned potential (OrbMol-v2, with a cheap continuum and a closed-shell stand-in for the centre), with single points and forces by B3LYP-D4 in C-PCM water in PySCF, 2 runs (19 atoms): 286 to 427 s each on 16 vCPUs (AMD EPYC, Intel Xeon).", "a search for forms with more bound waters by a learned potential (OrbMol-v2, with a cheap continuum), with single points by B3LYP-D4 in C-PCM water in PySCF (19 atoms): 98 s on 8 vCPUs (AMD EPYC).", "a search of outer waters by a learned potential (OrbMol-v2, with a cheap continuum), with a closed-shell stand-in for the centre, 2 runs (49 to 52 atoms): 1,385 to 1,421 s each on 32 vCPUs (AMD EPYC)."]}